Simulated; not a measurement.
{"step": "MoCp2Cl2* → MoCp2Cl* + Cl*", "covered_by": "Zn*, 25 in the cell, or 14.3 a nm²", "abbreviations": {"Cp": "cyclopentadienyl, C5H5"}, "face": "Mo(110)", "about": "Part of a network of reactions for the thermal atomic layer deposition of Mo on itself. The slab was cut from the crystal at rev-vdW-DF2's lattice (a = 3.149 Å), and is 6.7 Å thick, with its lowest 50% of atoms held. In rev-vdW-DF2's tests of this slab with Cl, CO and an adatom, a finer k-mesh than the energies' moved an energy of adsorption by up to 0.03 eV (1.5%), a wider cell (where the site was the same) by 0.02 eV (0.8%), and more held layers by 0.02 eV (0.9%), where the percentages are of those energies' mean size. ", "method": "Plane-wave PAW DFT in our DFT code. rev-vdW-DF2 made the structures and vibrations, from starts that learned potentials proposed, and r²SCAN+rVV10, optB88-vdW and RPBE are single points on those structures. optB88-vdW is close kin to rev-vdW-DF2, so their agreement shows little. RPBE has no dispersion, so it binds large fragments too weakly, to the slab and to each other. A star marks what is adsorbed. Energies are electronic, with no zero-point energy unless they say so. PET-MAD ran with D3 dispersion. The slab is Mo100, with its lowest 50 atoms held, in a cell of 1.75 nm² by 30 Å, with a dipole correction. Its k-mesh is 2×2 shifted for structures and 3×3 for energies, which are extrapolated from a Gaussian smearing of 0.2 eV. Each energy had a search for lower electronic states. rev-vdW-DF2's also tested for a magnet, and the other methods have spin only where it found one. In a bond or a structure the slab's atoms are marked (s) and the layer's (l), and z is from the slab's highest atom under the layer alone. Atoms count as bonded within 1.22 times the sum of their covalent radii plus 0.1 Å, and hollows of different stacking aren't told apart. Wavenumbers are with the slab held still, so by the reduced mass the stretch of a bond to one of its atoms is too low, by up to about half where that atom is much the lighter. The layer is held still too, so the stretch of a heavy atom's bond to one of its light atoms can be several times too low. The layer serves as the surface. Its atoms stay near their places in the lowest arrangement found in which all touch the slab, and none of the slab's moves by over about 1.8 Å. Each energy is taken against that layer alone. Whatever the equation names is added to the whole layer. Whether such a layer would form, or last at a process's temperature, isn't tested here. Each reactant and product is at its lowest found, in a cell of its own with the whole layer. But MoCp2Cl2* was sought by landing the free molecule, so a lower form may lie behind a barrier. A path may pass through such a form, and the values still count from the given one.", "the_layer_alone_in_rev-vdW-DF2": {"copies_by_their_bonds": {"Zn to 4 Mo": 25}, "contacts_of_bonding_length_between_copies": {"Zn–Zn": 50}}, "search": "The learned potential PET-MAD began 18 scans and 40 guesses with the bonds half made, and refined the lowest. DFT tried 3 of its lowest paths, and a lower one may exist. Moves between sites are taken to be faster than the step.", "known_errors": ["Against 15 barriers of small molecules on Ru, Rh, Ir and NiAl, derived from measurements (three are those of functionals that match molecular beams, one of them RPBE), the mean absolute error was 0.41 eV (46% of the mean size) in rev-vdW-DF2, 0.50 (55%) in r²SCAN+rVV10, 0.35 (39%) in optB88-vdW and 0.16 (18%) in RPBE. On average rev-vdW-DF2 put the 7 from the gas 0.56 eV (77%) too low, the 5 splittings on the surface 0.29 eV (31%) too low and the 3 recombinations 0.28 eV (22%) too high. In rev-vdW-DF2, 29 differences between them of over 0.2 eV (0.87 on average) were 58% off, and 86% had the right sign. So rev-vdW-DF2 missed our pass mark (0.2 eV and 25%, with differences under 50% off and 85% right in sign). RPBE met it. Trends between faces are barely tested. No measured case had a halogen, a precursor or a large ligand, or was on Mo or a silicide.", "In all 26 whole reactions that were checked against tabulated enthalpies (of metal halides, carbonyls and RuO₄), all four methods put the way from the gaseous precursor to the film too far uphill, by a mean 1.6 to 1.9 eV a molecule (47% to 57% of the mean size). Their spread doesn't show this error, and how it's shared among the steps is unknown.", "That check is of clean faces. Among spectators only two values were checked, water's binding among O on Ru and CO's barrier to burning among O on Rh (with 0.44 of a layer, against the measured 0.5), and the mean absolute error was 0.18 eV (20% of the mean size) in rev-vdW-DF2, 0.33 (37%) in r²SCAN+rVV10, 0.18 (21%) in optB88-vdW and 0.27 (30%) in RPBE. These are too few for a pass.", "A lower arrangement may exist. A fragment that is no step's reactant has seldom had such a start.", "Of 161 random states and tops on covered faces, a search twice as long from another seed found one lower by over 0.1 eV for 29 (18%), by 1.12 eV at most, and only a higher one for 25. It found one for 1 of the 2 that had none.", "In 14 random cases with no spin in the narrower cells, VASP's r²SCAN+rVV10 gave the saddles' heights over their two ends within 0.008 eV of this program's on average (1.0% of their mean size), and 0.04 eV at worst."], "outcome": "The top is a saddle that was converged on DFT's forces, with a negative curvature along its mode. DFT relaxations from its two sides gave the structures before and after it. Those could stop at 0.05 eV/Å, so either may be a shelf and no true minimum.", "top_above_the_reactants_eV": {"covered": {"rev-vdW-DF2": 0.15, "r²SCAN+rVV10": -0.01, "optB88-vdW": 0.13, "RPBE": 0.06, "range": "0.16 eV, of values near zero (0.16 eV without RPBE)"}, "clean": {"rev-vdW-DF2": 0.26, "r²SCAN+rVV10": 0.28, "optB88-vdW": 0.28, "RPBE": 0.29}}, "top_above_the_free_molecule_eV": {"covered": {"rev-vdW-DF2": -1.07, "r²SCAN+rVV10": -1.52, "optB88-vdW": -1.24, "RPBE": 0.04, "range": "1.56 eV, 161% of their mean size (0.45 eV without RPBE)", "signs": "differ, but only by RPBE's"}, "clean": {"rev-vdW-DF2": -3.02, "r²SCAN+rVV10": -3.32, "optB88-vdW": -2.81, "RPBE": -0.64}}, "rise_of_the_top_from_the_clean_face_eV": {"rev-vdW-DF2": 1.94, "r²SCAN+rVV10": 1.8, "optB88-vdW": 1.58, "RPBE": 0.68, "range": "1.26 eV, 84% of their mean size (0.36 eV without RPBE)", "signs": "agree"}, "rates": {"about": "By transition-state theory, at kT/h over the highest in free energy of the top and the two sides, with no tunnelling, diffusion or count of equivalent paths. Where two fragments meet, a constant is per site, and is to be multiplied by both coverages. The adsorbate's atoms vibrate harmonically on a rigid slab, with imaginary modes and those under 50 cm⁻¹ raised to that, which understates the entropy of what is loosely bound. They leave out the layer's own vibrations and the entropy of its arrangements. The products apart have no energy here, so no rise to them is counted.", "°C": [200, 300, 400], "forward": {"rev-vdW-DF2_zero_point_change_to_the_top_eV": -0.04, "rev-vdW-DF2_prefactor_over_the_top_at_300_°C_per_s": "8.8e+12", "log10_rate_constant_per_s": {"rev-vdW-DF2": [11.8, 12.0, 12.2], "r²SCAN+rVV10": [13.0, 13.1, 13.1], "optB88-vdW": [12.0, 12.2, 12.3], "RPBE": [12.8, 12.8, 12.9], "range": [1.2, 1.1, 0.9], "range_without_RPBE": [1.2, 1.1, 0.9]}}, "from_the_gas": {"about": "Of an ideal gas that is trapped at every collision, and then either leaves or takes this step, on 15 sites a nm².", "collisions_per_site_and_s_at_10_Pa": [4700.0, 4300.0, 3900.0], "log10_chance_per_collision": {"rev-vdW-DF2": [0.0, 0.0, 0.0], "r²SCAN+rVV10": [0.0, 0.0, 0.0], "optB88-vdW": [0.0, 0.0, 0.0], "RPBE": [-4.7, -4.5, -4.4], "range": [4.7, 4.5, 4.4], "range_without_RPBE": [0.0, 0.0, 0.0]}}}, "in_rev-vdW-DF2": {"apart": {"MoCp2Cl2*": "Cl to 1 Zn (×2)"}, "along_the_path": {"before": {"eV_against_the_top_on_the_structures_mesh": -0.19, "parting_Mo1–Cl23_Å": 2.53, "bonded": "Cl to 1 Zn (×2)"}, "top": {"eV_against_the_top_on_the_structures_mesh": 0.0, "parting_Mo1–Cl23_Å": 3.27, "bonded": "Cl to 2 Zn (×2)"}, "after": {"eV_against_the_top_on_the_structures_mesh": -0.01, "parting_Mo1–Cl23_Å": 3.67, "bonded": "Cl to 2 Zn (×2)"}}, "at_the_top": {"bonds_to_the_slab_Å": {"Cl22–Zn(l)": [2.66, 2.71], "Cl23–Zn(l)": [2.39, 2.64]}, "own_bonds_Å": {"Mo1–C2": 2.31, "Mo1–C4": 2.25, "C2–C4": 1.43, "Mo1–C6": 2.25, "C4–C6": 1.44, "Mo1–C8": 2.31, "C6–C8": 1.44, "Mo1–C10": 2.36, "C2–C10": 1.43, "C8–C10": 1.41, "Mo1–C12": 2.35, "Mo1–C14": 2.31, "C12–C14": 1.41, "Mo1–C16": 2.25, "C14–C16": 1.44, "Mo1–C18": 2.25, "C16–C18": 1.44, "Mo1–C20": 2.31, "C12–C20": 1.43, "C18–C20": 1.43, "Mo1–Cl22": 2.5}, "bader_charge_e": -0.57, "bader_charges_e": {"Mo1": 1.3, "C2": -0.14, "C4": -0.13, "C6": -0.14, "C8": -0.13, "C10": -0.1, "C12": -0.1, "C14": -0.13, "C16": -0.14, "C18": -0.13, "C20": -0.14, "Cl22": -0.62, "Cl23": -0.62}, "work_function_eV": {"the_layer_alone": 4.58, "with_it": 3.55}, "moment_of_the_cell_μB": 0.81, "wavenumbers_cm-1": "49i 24 29 34 45 50 55 57 86 102 143 169 188 195 234 309 319 330 345 365 419 562 573 584 585 762 770 784 790 800 809 819 820 832 833 870 889 894 902 971 973 992 1002 1031 1042 1048 1049 1100 1100 1237 1239 1329 1338 1352 1359 1390 1390 1416 1417 3117 3119 3138 3138 3150 3154 3155 3157 3166 3175", "structure_Å": "Mo1 0.00 0.00 6.54; C2 0.10 -2.26 6.06; H3 -0.18 -2.63 5.08; C4 -0.79 -2.02 7.15; H5 -1.84 -2.27 7.18; C6 0.01 -1.49 8.22; H7 -0.34 -1.27 9.23; C8 1.38 -1.38 7.78; H9 2.23 -1.04 8.37; C10 1.42 -1.88 6.46; H11 2.30 -1.90 5.82; C12 0.09 2.35 6.49; H13 0.81 2.87 5.86; C14 0.32 1.91 7.81; H15 1.20 2.10 8.41; C16 -0.87 1.21 8.23; H17 -1.05 0.81 9.22; C18 -1.81 1.20 7.14; H19 -2.82 0.80 7.15; C20 -1.20 1.91 6.06; H21 -1.63 2.07 5.08; Cl22 1.32 0.43 4.46; Cl23 -2.24 -0.72 4.27; Zn(l) 0.73 1.78 2.18; Zn(l) 1.67 -0.93 2.20; Zn(l) -1.10 -0.86 2.18; Zn(l) -3.89 -0.89 2.22"}}, "notes": ["MoCp2Cl2* is bound differently on the clean face (Mo to 1 Mo; C to 2 Mo (×2); C to 1 Mo (×3); H to 1 Mo; Cl to 2 Mo; Cl to 1 Mo), so the two faces' values are of unlike states.", "MoCp2Cl2* is taken as it lands from the gas, with no full bond from its Mo to the slab. A form with one may be much lower, and may be the one in which it lands on another face.", "The top's structure and vibrations were found without spin. Its single point has spin, which lowers it by 0.04 eV in rev-vdW-DF2.", "The two faces' tops are bound in unlike ways, so their difference includes a change of path."], "doubts": ["Some of these results are doubtful; see the notes after them."], "notes_on_the_results": {"doubts": ["In rev-vdW-DF2 1 of 5 starts of MoCp2Cl2* on the clean face didn't stay as they were. The lowest of those became Mo(cyclo[CCHCHCHCH])CpCl* + Cl* + H*, 3.15 eV below the given state, which may be short-lived.", "On PET-MAD 28 of 64 starts of MoCp2Cl2* on the clean face broke up, so it may split as it lands. Its state is only the lowest that stayed whole."]}, "run_times": ["a search for a fragment's layers with the learned potential PET-MAD (137 atoms): 2,254 s on 16 vCPUs (AMD EPYC).", "anneals by molecular dynamics, and relaxations with a learned potential, and not DFT (125 atoms): 164 s on one shared H100.", "relaxations with a learned potential, and not DFT (125 atoms): 1 s on one shared H100.", "rev-vdW-DF2 relaxation of a slab in our DFT code (125 atoms): 340 s on 16 vCPUs (Intel Xeon).", "rev-vdW-DF2 single point on a slab in our DFT code, with a search for lower electronic states, 2 runs (125 atoms): 141 to 815 s each on 16 vCPUs (AMD EPYC, Intel Xeon).", "a search for a fragment's poses with the learned potential PET-MAD (148 atoms): 927 s on 16 vCPUs (Intel Xeon).", "a search for a step's saddles with the learned potential PET-MAD (148 atoms): 859 s on 16 vCPUs (Intel Xeon).", "rev-vdW-DF2 search for a saddle and its ends in our DFT code, with the learned potential PET-MAD choosing the steps (148 atoms): 6,066 s on 16 vCPUs (Intel Xeon).", "a run of our DFT code that needed more memory, 2 runs (125 to 148 atoms): 285 to 448 s each on 16 vCPUs (Intel Xeon).", "rev-vdW-DF2 single point on a slab in our DFT code, with a search for lower electronic states, 2 runs (125 to 148 atoms): 549 to 629 s each on 32 vCPUs (AMD EPYC, Intel Xeon).", "r²SCAN+rVV10 single point on a slab in our DFT code, with a search for lower electronic states (125 atoms): 1,490 s on 16 vCPUs (AMD EPYC).", "optB88-vdW single point on a slab in our DFT code, with a search for lower electronic states (125 atoms): 307 s on 16 vCPUs (Intel Xeon).", "RPBE single point on a slab in our DFT code, with a search for lower electronic states (125 atoms): 145 s on 16 vCPUs (AMD EPYC).", "r²SCAN+rVV10 single point on a slab in our DFT code, with a search for lower electronic states (148 atoms): 391 s on 32 vCPUs (AMD EPYC).", "optB88-vdW single point on a slab in our DFT code, with a search for lower electronic states (148 atoms): 270 s on 32 vCPUs (AMD EPYC).", "RPBE single point on a slab in our DFT code, with a search for lower electronic states (148 atoms): 253 s on 32 vCPUs (AMD EPYC).", "rev-vdW-DF2 force constants of an adsorbate by finite differences in our DFT code, 4 runs (148 atoms): 2,259 to 6,605 s each on 16 vCPUs (AMD EPYC, Intel Xeon)."]}